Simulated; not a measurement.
{"formula": "TaMoO4", "space_group": "Cmmm", "property": "effective masses", "method": {"name": "r²SCAN+U without spin–orbit coupling or phonons, as the bare bands' conductivity masses, averaged over each edge's carriers at 300 K", "program": "The DFT code and BoltzTraP2 26.3.1", "known_error": "We have no test on magnets, whose masses depend strongly on the functional and the U."}, "notes": ["A carrier's mass is the harmonic mean over directions.", "The distance to the next band is the least at one k-point, among the states within 0.1 eV of the edge.", "Spin–orbit coupling on its heavy atoms can change the masses markedly.", "The moments are held in their order, which a real crystal may have lost at 300 K. Another order, even of nearly the same energy, can halve or double a heavy mass.", "These masses can depend strongly on the U, and with the same U two codes differed by a quarter in one of our tests. Real carriers in such a crystal may hop as small polarons, which are left out.", "The remaining notes are on the crystal's structure and ground state.", "The gap in r²SCAN+U may be too narrow, but a U on Mo or W can also open a gap in a crystal that is really a metal.", "r²SCAN+U can choose the wrong magnetic order, or give one to a crystal that really has none."], "caution": "The crystal's structure or ground state is in some doubt; see the notes after the results.", "values": {"electron_mass_mₑ": 0.77, "electron_masses_by_direction_mₑ": {"along b": 0.47, "along c": 0.63, "along a": 6.6}, "electron_density_of_states_mass_mₑ": 1.1, "effective_density_of_conduction_states_at_300_K_per_cm3": 3.1e+19, "distance_to_the_next_conduction_band_of_its_spin_eV": 0.92, "hole_mass_mₑ": 2.2, "hole_masses_by_direction_mₑ": {"along b": 1.4, "along c": 3.1, "along a": 3.3}, "hole_density_of_states_mass_mₑ": 3.9, "effective_density_of_valence_states_at_300_K_per_cm3": 2e+20, "distance_to_the_next_valence_band_of_its_spin_eV": 0.17}, "structure": {"cell": {"a": 6.749, "b": 6.831, "c": 3.122}, "sites": [["Ta", "2a", 0, 0, 0], ["Mo", "2c", 0.5, 0, 0.5], ["O", "4g", 0.2895, 0, 0], ["O", "4j", 0, 0.1863, 0.5]], "relaxed_in": "r²SCAN+U (U = 2.7 eV on Mo)", "starting_structure": "a calculated one from the Alexandria database"}, "ground_state": {"method": "r²SCAN+U", "program": "dft", "energy_above_hull_meV_per_atom": 30, "magnetic_order": "antiferromagnetic"}, "notes_on_the_results": {"notes": ["The magnetic cell is twice as large as the crystal's primitive cell. That folds the bands, so the next band can be the same one, brought from another wavevector.", "The remaining notes are on the crystal's structure and ground state.", "The crystal lies 30 meV per atom above another structure of this formula, one from our own calculations in space group P-42_1m.", "A U works against bonds between atoms of Mo or W, and favours moments in their place: in our tests with r²SCAN, it removed the pairs of MoO₂'s measured structure, and took the real La₂Mo₂O₇ from 9 to 67 meV per atom above the hull. Here such atoms have moments and lie near enough to bond, so those moments, the structure and any gap may be false, and the crystal may seem more stable than it is."]}, "run_times": {"this_property": ["r²SCAN+U single point with band energies, 6 runs (12 atoms, 256 k-points, spin-polarised): from 7 s (bands at 18 k-points) to 23 s (bands at 290 k-points) on 16 vCPUs, summing to 90 s.", "r²SCAN+U single point with band energies (12 atoms, 256 k-points, bands at 1 k-point, spin-polarised): 19 s on 4 vCPUs (AMD EPYC).", "BoltzTraP2, band interpolation and Boltzmann transport (12 atoms, 6 bands, 592 irreducible k-points): 37 s on 4 vCPUs (AMD EPYC).", "Together these used 28 vCPU-minutes."]}}